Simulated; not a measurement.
{"material": "amorphous Ti₀.₅Y₀.₅O₁.₀₇N₀.₄₆ on Ge", "family": "amorphous insulators on silicon, germanium and other cubic channels", "design": {"channel": "Ge", "host": "Y", "guest": "Ti", "share": 0.5, "nitrogen": 0.3}, "what": "one cell of amorphous Ti₀.₅Y₀.₅O₁.₀₇N₀.₄₆", "formula": "Ti21Y21N19O45", "method": "Quenched from the melt with the learned potential PET-MAD, which also gave the vibrations, and relaxed with its cell in r²SCAN (our DFT code). The gap with vibrations is from one snapshot, so its difference from the gap at rest is noisy. A gap is at Γ. It passes over one filled level for every 20 anions, and up to as many empty ones that are spread over fewer than ten atoms. The optical permittivity is from r²SCAN in VASP.", "check_against_measurements": {"summary": "This method failed its check, against internal photoemission from one group on 12 channels and photoemission from seven groups on silicon. Between channels, a change in the insulator's conduction edge over the channel's valence edge was 0.68 eV off (root mean square), where 0.5 was allowed and predicting no change gives 0.70. A change of insulator was 0.69 eV off for electrons, against 0.64, and 0.87 for holes, against 0.92. Without silica, both were about twice as far off as predicting no change. Against internal photoemission, the conduction edges of insulators other than silica lay 0.5 eV too low on silicon, on average, and 0.5 eV too high on germanium. Barriers for holes were 0.7 eV too high on average, and Al₂O₃'s and HfO₂'s on silicon 0.9 to 2.3 eV too high. Nine of the alloy channels weren't compared, SiGe among them. The channel's gap, which the barrier for electrons subtracts, is unchecked, as are the density, the permittivity and the bonds.", "properties": {}}, "caveats": ["By our own rule, a cell is partly crystallised if its cations' strongest Bragg peak is over half a perfect crystal's. Glassy ones have 0.15 to 0.4 of it, and some lie between.", "The hybrid's gaps of these glasses can miss those of real films by about 2 eV either way. Silica's is 9.9 eV against a measured 8.9 (Afanas'ev and Stesmans, 2000)."], "quench_ps": 13.8, "partly_crystallised": false, "density_g_cm3": 4.456, "optical_permittivity_zz": 5.167, "gap_ev": {"r2scan": 2.801, "hse06": 3.685, "dielectric_dependent_pbe0": 3.986, "dielectric_dependent_pbe0_with_vibrations": 3.569}, "cations": {"Ti": {"anions_around": 5.143, "median_bond_angstrom": 1.957}, "Y": {"anions_around": 6.571, "median_bond_angstrom": 2.344}}, "largest_force_left_ev_angstrom": 0.06, "structure_from_learned_potential": {"lattice_angstrom": [[11.311, 0.0, 0.0], [0.0, 11.311, 0.0], [0.0, 0.0, 11.311]], "sites_fractional": [["O", 0.015, 0.5153, 0.597], ["Y", 0.328, 0.2605, 0.6458], ["O", 0.6986, 0.4708, 0.0232], ["O", 0.4705, 0.1088, 0.748], ["O", 0.6156, 0.6494, 0.5323], ["O", 0.3873, 0.2447, 0.2633], ["Ti", 0.2058, 0.7305, 0.5993], ["Ti", 0.5076, 0.6772, 0.9163], ["Y", 0.4694, 0.7877, 0.1904], ["Ti", 0.9396, 0.7251, 0.1373], ["Ti", 0.1907, 0.6295, 0.8915], ["Ti", 0.3938, 0.523, 0.7241], ["Ti", 0.8341, 0.1764, 0.4843], ["N", 0.5794, 0.8124, 0.8638], ["O", 0.8103, 0.6359, 0.8574], ["O", 0.9188, 0.5749, 0.0729], ["Ti", 0.3397, 0.5522, 0.0821], ["N", 0.9323, 0.2903, 0.5235], ["O", 0.529, 0.6391, 0.0747], ["Y", 0.7721, 0.8469, 0.893], ["O", 0.9663, 0.9245, 0.3335], ["O", 0.3814, 0.3771, 0.7986], ["Y", 0.0983, 0.1911, 0.4515], ["Ti", 0.1197, 0.9049, 0.2885], ["O", 0.8569, 0.3625, 0.2011], ["O", 0.0858, 0.0166, 0.1246], ["N", 0.5396, 0.5639, 0.7992], ["O", 0.7652, 0.339, 0.8467], ["O", 0.4544, 0.8423, 0.3829], ["Y", 0.3255, 0.4116, 0.3599], ["Y", 0.7497, 0.6578, 0.6678], ["Ti", 0.7758, 0.2399, 0.2473], ["O", 0.6088, 0.9167, 0.2163], ["Y", 0.144, 0.0204, 0.7461], ["O", 0.0335, 0.2424, 0.038], ["O", 0.9708, 0.4161, 0.9004], ["N", 0.1944, 0.0534, 0.3408], ["O", 0.4464, 0.0644, 0.3492], ["Ti", 0.5386, 0.2157, 0.3584], ["O", 0.1013, 0.2716, 0.2559], ["Y", 0.4534, 0.8993, 0.7437], ["N", 0.444, 0.415, 0.0744], ["Y", 0.9477, 0.8535, 0.5197], ["Y", 0.4376, 0.6653, 0.4612], ["O", 0.1038, 0.8495, 0.6521], ["Y", 0.2053, 0.8692, 0.0262], ["N", 0.1682, 0.808, 0.4187], ["Ti", 0.8343, 0.5062, 0.945], ["N", 0.8543, 0.6797, 0.4984], ["N", 0.2268, 0.594, 0.7247], ["Ti", 0.8455, 0.0323, 0.7106], ["N", 0.3517, 0.7923, 0.6077], ["O", 0.7694, 0.0407, 0.862], ["Y", 0.9048, 0.4845, 0.437], ["N", 0.3332, 0.6882, 0.9621], ["O", 0.8405, 0.1264, 0.1252], ["O", 0.6149, 0.255, 0.1901], ["N", 0.3129, 0.5968, 0.2465], ["N", 0.8351, 0.8718, 0.7029], ["N", 0.3087, 0.9638, 0.8735], ["Ti", 0.1663, 0.472, 0.598], ["N", 0.5071, 0.2352, 0.5272], ["N", 0.194, 0.4999, 0.0123], ["O", 0.5187, 0.4001, 0.3477], ["O", 0.6696, 0.0941, 0.3609], ["O", 0.7235, 0.2929, 0.4029], ["Ti", 0.3691, 0.1121, 0.9045], ["Y", 0.1605, 0.3362, 0.8999], ["Ti", 0.1677, 0.6585, 0.3154], ["Y", 0.6138, 0.4345, 0.5147], ["N", 0.098, 0.7577, 0.1886], ["O", 0.7351, 0.1411, 0.6284], ["Ti", 0.73, 0.6913, 0.3949], ["Y", 0.0387, 0.4304, 0.1436], ["O", 0.2252, 0.5966, 0.4796], ["Ti", 0.0197, 0.1525, 0.1749], ["O", 0.565, 0.6614, 0.3046], ["Ti", 0.5843, 0.9466, 0.379], ["O", 0.9061, 0.1518, 0.3277], ["O", 0.2285, 0.0921, 0.5921], ["O", 0.0931, 0.748, 0.9218], ["Ti", 0.461, 0.26, 0.1069], ["Y", 0.804, 0.9446, 0.2306], ["O", 0.3249, 0.1517, 0.0656], ["Ti", 0.5713, 0.1188, 0.6194], ["O", 0.1316, 0.3541, 0.7165], ["N", 0.3116, 0.9157, 0.1847], ["O", 0.9762, 0.1203, 0.7896], ["O", 0.8266, 0.7328, 0.2504], ["O", 0.0534, 0.5368, 0.3076], ["O", 0.5155, 0.2046, 0.9602], ["O", 0.7243, 0.8716, 0.4163], ["Y", 0.8594, 0.1926, 0.9388], ["O", 0.7357, 0.5251, 0.358], ["O", 0.9343, 0.0509, 0.5546], ["O", 0.7751, 0.4693, 0.6196], ["Y", 0.3182, 0.9545, 0.473], ["Y", 0.5745, 0.3843, 0.8925], ["Ti", 0.3139, 0.0709, 0.2288], ["N", 0.4158, 0.48, 0.5699], ["N", 0.214, 0.341, 0.4989], ["O", 0.2471, 0.1799, 0.8246], ["Y", 0.9206, 0.3714, 0.7046], ["O", 0.5289, 0.9756, 0.5617], ["O", 0.8732, 0.8531, 0.0617], ["Y", 0.6141, 0.5025, 0.2008]]}, "structure_after_r2scan": {"lattice_angstrom": [[10.943, -0.14, 0.391], [-0.14, 11.537, -0.024], [0.391, -0.024, 11.406]], "sites_fractional": [["O", 0.0195, 0.5112, 0.6037], ["Y", 0.3267, 0.2696, 0.6452], ["O", 0.6998, 0.4657, 0.0127], ["O", 0.4708, 0.1094, 0.7489], ["O", 0.6104, 0.6391, 0.5304], ["O", 0.3903, 0.2279, 0.2633], ["Ti", 0.201, 0.7248, 0.6202], ["Ti", 0.5146, 0.6796, 0.9153], ["Y", 0.4715, 0.7805, 0.1966], ["Ti", 0.9501, 0.7313, 0.1225], ["Ti", 0.1868, 0.633, 0.9083], ["Ti", 0.3861, 0.5263, 0.7387], ["Ti", 0.8336, 0.1777, 0.4772], ["N", 0.5852, 0.8144, 0.8577], ["O", 0.8131, 0.6463, 0.8572], ["O", 0.9183, 0.5764, 0.0783], ["Ti", 0.3478, 0.5546, 0.0827], ["N", 0.927, 0.2952, 0.5155], ["O", 0.5253, 0.6305, 0.0724], ["Y", 0.781, 0.855, 0.8912], ["O", 0.9625, 0.9257, 0.3388], ["O", 0.3729, 0.3812, 0.8114], ["Y", 0.1016, 0.19, 0.4522], ["Ti", 0.1219, 0.9017, 0.2917], ["O", 0.8482, 0.3572, 0.1806], ["O", 0.09, 0.0209, 0.1252], ["N", 0.5438, 0.568, 0.7967], ["O", 0.7568, 0.3137, 0.8286], ["O", 0.4462, 0.833, 0.3865], ["Y", 0.3046, 0.3935, 0.3103], ["Y", 0.7328, 0.6478, 0.6743], ["Ti", 0.7756, 0.2325, 0.2412], ["O", 0.6123, 0.9115, 0.2183], ["Y", 0.1379, 0.0316, 0.7504], ["O", 0.0406, 0.2513, 0.0342], ["O", 0.9637, 0.421, 0.8935], ["N", 0.1948, 0.0476, 0.345], ["O", 0.4444, 0.0555, 0.357], ["Ti", 0.5349, 0.2101, 0.3593], ["O", 0.1232, 0.2804, 0.2464], ["Y", 0.4528, 0.8941, 0.7443], ["N", 0.4306, 0.4079, 0.0941], ["Y", 0.9509, 0.8612, 0.5225], ["Y", 0.432, 0.6544, 0.461], ["O", 0.1149, 0.8635, 0.6512], ["Y", 0.21, 0.8741, 0.03], ["N", 0.1587, 0.8077, 0.418], ["Ti", 0.8438, 0.5239, 0.9483], ["N", 0.8558, 0.6841, 0.5007], ["N", 0.217, 0.597, 0.7432], ["Ti", 0.842, 0.0472, 0.7121], ["N", 0.353, 0.7814, 0.6153], ["O", 0.7706, 0.0453, 0.869], ["Y", 0.9093, 0.4926, 0.4522], ["N", 0.338, 0.694, 0.9563], ["O", 0.847, 0.1217, 0.126], ["O", 0.6159, 0.2448, 0.1856], ["N", 0.3141, 0.6002, 0.2427], ["N", 0.8444, 0.8915, 0.7048], ["N", 0.3024, 0.9677, 0.8698], ["Ti", 0.1801, 0.47, 0.5864], ["N", 0.5044, 0.2333, 0.5253], ["N", 0.1937, 0.5043, 0.0166], ["O", 0.5062, 0.4012, 0.3464], ["O", 0.6706, 0.0889, 0.3607], ["O", 0.7167, 0.2882, 0.3948], ["Ti", 0.366, 0.1137, 0.9031], ["Y", 0.1644, 0.3497, 0.8911], ["Ti", 0.1639, 0.6614, 0.3174], ["Y", 0.6074, 0.4314, 0.5071], ["N", 0.0991, 0.7556, 0.1949], ["O", 0.729, 0.1375, 0.6239], ["Ti", 0.7361, 0.6893, 0.3955], ["Y", 0.0348, 0.4323, 0.1476], ["O", 0.2247, 0.6092, 0.4891], ["Ti", 0.0315, 0.1587, 0.1687], ["O", 0.5707, 0.6564, 0.3022], ["Ti", 0.5812, 0.9401, 0.3812], ["O", 0.9179, 0.1595, 0.3201], ["O", 0.2284, 0.1018, 0.5929], ["O", 0.0797, 0.7447, 0.9544], ["Ti", 0.4652, 0.2534, 0.1035], ["Y", 0.8122, 0.9419, 0.2276], ["O", 0.3346, 0.1359, 0.0708], ["Ti", 0.5641, 0.1153, 0.6116], ["O", 0.141, 0.3521, 0.7071], ["N", 0.314, 0.908, 0.1856], ["O", 0.9737, 0.1428, 0.7823], ["O", 0.8314, 0.7346, 0.2443], ["O", 0.0613, 0.5293, 0.3127], ["O", 0.517, 0.214, 0.9511], ["O", 0.7175, 0.8637, 0.4165], ["Y", 0.854, 0.2009, 0.9427], ["O", 0.7434, 0.5235, 0.359], ["O", 0.9397, 0.0628, 0.5478], ["O", 0.7651, 0.4677, 0.622], ["Y", 0.3053, 0.9465, 0.4845], ["Y", 0.5807, 0.3853, 0.8802], ["Ti", 0.325, 0.0597, 0.2353], ["N", 0.403, 0.4755, 0.5899], ["N", 0.2191, 0.3477, 0.4841], ["O", 0.2433, 0.1829, 0.8332], ["Y", 0.9178, 0.3642, 0.7023], ["O", 0.5186, 0.9715, 0.561], ["O", 0.8792, 0.8587, 0.0572], ["Y", 0.6215, 0.4994, 0.2042]]}, "run_times": ["r²SCAN and HSE06 on the channel's crystal in our DFT code (8 atoms): 44 s on 16 vCPUs (Intel Xeon).", "melt, quench and vibrations of the glass with PET-MAD, 6 runs (106 atoms): 1,132 to 1,298 s each on 4 vCPUs (Intel Xeon).", "r²SCAN relaxation of the glass in our DFT code, 6 runs (106 atoms): 189 to 820 s each on 16 vCPUs (AMD EPYC, Intel Xeon).", "levels of the glass in our DFT code, once with HSE06 and twice with dielectric-dependent PBE0, 6 runs (106 atoms): 307 to 588 s each on 16 vCPUs (AMD EPYC, Intel Xeon).", "melt and quench of the insulator on the channel with PET-MAD, 10 runs (233 atoms): 724 to 2,183 s each on 16 vCPUs (AMD EPYC, Intel Xeon).", "r²SCAN relaxation of the stack in our DFT code, 10 runs (233 atoms): 303 to 699 s each on 16 vCPUs (AMD EPYC, Intel Xeon)."]}